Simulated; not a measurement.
{"formula": "MgFe2O4", "space_group": "Imma", "property": "the elastic constants, and the bulk, shear and Young's moduli", "method": {"name": "small strains, starting from the crystal as relaxed in BEEF-vdW", "program": "VASP 6.6.1", "run_in": "BEEF-vdW", "as_run": ["VASP strained the relaxed crystal, in BEEF-vdW."], "by_quantity": ["elastic constant C₁₁, elastic constant C₁₂, elastic constant C₁₃, elastic constant C₃₃, elastic constant C₄₄, elastic constant C₆₆: BEEF-vdW; in the model cell's axes, which needn't be the real crystal's"], "in_general": "The cell is strained slightly along each independent direction, its atoms are relaxed, and the elastic constants are read from the stresses, in the ground state's own method and magnetic order. The moduli are Hill's means for a dense polycrystal at 0 K. They say how a perfect crystal gives at first, and nothing of when it yields or breaks. Our DFT code, VASP or ABINIT gives the forces and stresses, and our own scripts fit the constants to them. Outside our DFT code they also relax the atoms, and they correct VASP's stress for its cutoff.", "caveats": ["The ground state's runs didn't search the filling of the open d or f shell, so a state of lower energy, perhaps with a gap, may have been missed.", "The real crystal is a cubic spinel that is mostly inverse, with Mg and Fe mixed on the octahedral sites. This is an ordered model of the wholly inverse one, in Imma, whose a and b axes lie at 45° to the cube's."]}, "notes": ["VASP strained the relaxed crystal, in BEEF-vdW."], "values": {"bulk_modulus_in_GPa": 154, "shear_modulus_in_GPa": 72, "Young's_modulus_in_GPa": 187}, "structure": {"cell": {"a": 5.964, "b": 6.019, "c": 8.414}, "sites": [["Mg", "4a", 0, 0, 0], ["Fe", "4c", 0.25, 0.25, 0.25], ["Fe", "4e", 0, 0.25, 0.6205], ["O", "8h", 0, 0.0112, 0.2503], ["O", "8i", 0.2417, 0.25, 0.0135]], "relaxed_in": "BEEF-vdW", "starting_structure": "a guess, made by putting its elements into the structure of NiFe2O4 from the Materials Project"}, "notes_on_the_results": {"notes": ["Elastic constants in GPa (atoms relaxed under strains of about 2%, x along a and y in the plane of a and b): C₁₁ = 251, C₁₂ = 87.2, C₁₃ = 110, C₂₂ = 260, C₂₃ = 123, C₃₃ = 233, C₄₄ = 87.3, C₅₅ = 85.6, C₆₆ = 54.6.", "A polycrystal, by Hill's mean: bulk modulus 154 GPa, shear modulus 72.1 GPa, Young's modulus 187 GPa, Poisson's ratio 0.30."]}, "run_times": {"this_calculation": ["The learned potential PET-OMat, finite-difference Hessian to precondition DFT's relaxation, 7 runs (14 atoms): 9 to 12 s each on 4 vCPUs (AMD EPYC), summing to 79 s.", "VASP, BEEF-vdW relaxation in a fixed cell for the elastic constants, 7 runs (14 atoms, 10×10×10 k-mesh, spin-polarised): from 24 min (2 steps) to 1.9 h (4 steps) on 16 vCPUs, summing to 8.6 h.", "Together these used 138 vCPU-hours."]}}